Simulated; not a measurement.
{"formula": "La3N2", "space_group": "P-3m1", "property": "magnetic moments under pressure", "method": {"name": "r²SCAN+rVV10, from cells of slightly less and more volume with the shape and atoms relaxed, at 0 K", "program": "dft", "known_error": "In our tests of r²SCAN on three strongly magnetic metals, the net moment's fall with pressure was within 12% of the measured one in two of them, but three times too small in YFe₂, and in 29 crystals whose d ln m/d ln V was 1 or more, another meta-GGA found no magnetic order in half, and typically differed by a factor of two in the rest."}, "notes": ["Its molecules, chains or layers are only weakly bound to one another, so the modulus, and any slope per GPa, is rough."], "caution": "The crystal's structure or ground state is in some doubt; see the notes after the results.", "values": {"log_moment_slope_with_log_volume": -0.12, "hydrostatic_bulk_modulus_GPa": 61.8}, "structure": {"cell": {"a": 3.715, "c": 9.617}, "sites": [["La", "1a", 0, 0, 0], ["La", "2d", "1/3", "2/3", 0.3018], ["N", "2d", "1/3", "2/3", 0.8284]], "relaxed_in": "r²SCAN+rVV10", "starting_structure": "a calculated one from the Open Quantum Materials Database"}, "ground_state": {"method": "r²SCAN+rVV10", "program": "dft", "energy_above_hull_meV_per_atom": 3, "magnetic_order": "ferromagnetic", "kind_of_order_is_decided_in_this_method": false}, "notes_on_the_results": {"notes": ["With 2% less and more volume (steps of 0.02 in ln V), and the shape and atoms relaxed, in the same magnetic order, the pressure changes by +1.28 and −1.19 GPa, which is a bulk modulus of 61.8 GPa. Each 1% of volume changes a by 0.27% and c by 0.46%.", "The integral of the spin density's size, which is 0.15 μB per atom, changes by +0.33% when squeezed and by −0.15% when stretched, so d ln m/d ln V is −0.12. The net moment changes by −0.002 and +0.002 μB per formula unit.", "The remaining notes are on the crystal's structure and ground state.", "The magnetic order is undecided, since a rougher run with opposed spins, which are slight within the atomic spheres, ended near or below parallel spins and wasn't followed up. DFT often gives a metal weak moments that the real one lacks, so this one's may not be real."]}, "run_times": {"this_property": ["r²SCAN+rVV10 relaxation in a fixed cell, 5 runs (5 atoms, 845 k-points, spin-polarised): from 10 s (1 step) to 21 s (4 steps) on 16 vCPUs (AMD EPYC), summing to 75 s."]}}